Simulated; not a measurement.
{"formula": "MgPd5Sb", "space_group": "P4/mmm", "property": "Mössbauer parameters", "of": {"nucleus": "121Sb"}, "method": {"name": "r²SCAN", "program": "dft", "known_error": "In our tests its isomer shifts missed 16 measured ones by 0.5 mm/s on average, and its quadrupole couplings missed 83 measured ones of various elements, three of them Sb's, by 10% in the median."}, "notes": ["The parameters are for atoms at rest. Velocities are for the γ ray of 37.13 keV. The coupling is eQVzz, for the ground level's tabulated quadrupole moment Q of −543 mb (Stone, IAEA, INDC(NDS)-0833, 2021).", "The isomer shift is against InSb, from the density at the nucleus by a straight line that is fitted to the measured shifts of 16 sites. In our tests that line put InSb itself at +0.47 mm/s, and not at zero. How well it ranks similar crystals hasn't been tested.", "Spin–orbit coupling is left out, which can move the gradients at and beside Sb. In our tests it moved some heavy elements' by next to nothing, and Bi's in Bi₂Se₃ by over half."], "structure": {"cell": {"a": 4.017, "c": 7.308}, "sites": [["Mg", "1a", 0, 0, 0], ["Pd", "1c", 0.5, 0.5, 0], ["Pd", "4i", 0, 0.5, 0.2659], ["Sb", "1d", 0.5, 0.5, 0.5]], "relaxed_in": "r²SCAN", "starting_structure": "a calculated one, made by putting other elements into a structure from the Materials Project or the Crystallography Open Database and relaxing it with the learned potential PET-OMat"}, "values": {"sites": {"Sb": {"isomer_shift_mm_per_s": 1.75, "quadrupole_coupling_mm_per_s": 1.65, "Vzz_1e21_V_per_m2": -3.76, "asymmetry": 0, "Vzz_axis": "along c"}}}, "ground_state": {"method": "r²SCAN", "program": "dft", "energy_above_hull_meV_per_atom": 0, "magnetic_order": "none"}, "notes_on_the_results": {"notes": ["By Löwdin's projections, Sb's valence shell holds 1.54 s and 3.30 p electrons, of which the p orbital along the axis of Vzz holds 1.13 electrons, and the two across it 1.08 each on average. These counts move charge from anions to cations, so they compare only between sites with like neighbours, and to about 0.03 electron. In our tests an imbalance of under 0.2 electron followed the gradient poorly. In a few test crystals an s electron was worth about −19 mm/s of shift, and a p electron +1."]}, "run_times": {"this_property": ["r²SCAN single point with electric field gradients (7 atoms, 3,200 k-points): 14 s on 16 vCPUs (AMD EPYC).", "r²SCAN single point with electric field gradients (7 atoms, 1,452 k-points): 19 s on 4 vCPUs (AMD EPYC).", "r²SCAN single point (7 atoms, 720 k-points): 17 s on 4 vCPUs (AMD EPYC).", "Together these used 6.1 vCPU-minutes."]}}